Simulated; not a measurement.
{"material": "amorphous Si₃₈Ti₃₈Hf₂₄ oxide", "family": "amorphous high-κ oxides", "design": {"base": "Ti", "second": "Hf", "second_percent": 24, "third": "Si", "third_percent": 38, "fourth": null, "fourth_percent": 0, "nitrogen": 0}, "nominal_atomic_percent": {"Hf": 8.0, "O": 66.67, "Si": 12.67, "Ti": 12.67}, "method": "The learned potential PET-MAD-S 1.6 cooled 6 melts of about 101 atoms (starting temperature 3900 to 4500 K) at 85 to 98 K/ps, with its pressure corrected to DFT's, to 45% of their starting temperature, and then to 300 K in a few ps. r²SCAN+rVV10 then relaxed each glass's atoms and volume at 0 K. Springs kept the hot anions from pairing. So fast a quench leaves more disorder than a real glass has, and the composition may really crystallise or unmix. VASP then calculated the cells in r²SCAN+rVV10 at one k-point, without spin. A cell counts as relaxed if no force is over 0.15 eV/Å. A learned potential proposes how the ions follow a strain or a field, and directions in which it slides are pinned. That can leave one cell's modulus a fifth too high. The moduli are Voigt's averages, an upper bound. Neighbours are counted within 1.32 times the cation's usual distance to its three nearest anions, and their means are over the cations. The mean bond length averages each kind of bond's median. The formation energy is from the elements' crystals and molecules, whose runs had their own cutoff and k-meshes, with no correction. The electrons' responses are plain r²SCAN's. The spectrum is of independent electrons on a finer mesh, with the empty bands raised by HSE06's shift. Tauc's line is fitted where α is 30,000 to 200,000 per cm, and no gap is given where it ends well below the cells' lowest transitions. The index is at 633 nm, from ε∞ in a finite field, with that spectrum's dispersion.", "check_against_measurements": {"summary": "Against measurements on dense films and bulk glasses of oxides and oxynitrides, this method's mean error, and its root-mean-square error in a change, were: density 1% low and 5% (45 cases); Young's modulus 18% low and 21% (29 cases); index 1% high and 3% (34 cases); dielectric constant κ 3% low and 37% (76 cases); Tauc gap 13% low and 23% (31 cases, and 1 with no value). Over amorphous materials of all sorts, they were 1% high and 2% for 50 bond lengths, and 1% high and 13% for 53 coordination numbers. No formation energy or thermal conductivity was compared.", "properties": {"density": {"bar": "met", "least_change_taken_as_resolved": "12%"}, "Young's modulus": {"bar": "missed, with an error in a change of 21% (23% among films), against a bar of 11% and 64% for predicting no change", "least_change_taken_as_resolved": "26%"}, "refractive index": {"bar": "missed, with an error in a change of 4.1% among films, against a bar of 3.5% and 19% for predicting no change", "least_change_taken_as_resolved": "7%"}, "dielectric constant κ": {"bar": "missed, with an error in a change of 37% (45% among films), against a bar of 15% and 90% for predicting no change", "least_change_taken_as_resolved": "57%"}, "Tauc gap": {"bar": "missed, with an error in a change of 23%, against a bar of 9% and 39% for predicting no change", "least_change_taken_as_resolved": "26%"}, "mean bond length": {"bar": "missed, with an error in a change of 2.7% among films, against a bar of 2% and 22% for predicting no change", "least_change_taken_as_resolved": "4%"}, "mean coordination number": {"bar": "missed, with an error in a change of 13% (15% among films), against a bar of 10% and 69% for predicting no change", "least_change_taken_as_resolved": "17%"}}}, "density_g_per_cm3": {"mean": 4.559, "standard_error": 0.072, "cells": 6}, "youngs_modulus_gpa": {"mean": 109.262, "standard_error": 5.627, "cells": 5}, "refractive_index": {"mean": 1.956, "standard_error": 0.02, "cells": 4}, "static_dielectric_constant": {"mean": 12.468, "standard_error": 0.838, "cells": 4}, "tauc_gap_ev": {"mean": 4.44, "standard_error": 0.038, "cells": 4}, "mean_coordination": {"mean": 5.01, "standard_error": 0.052, "cells": 6}, "mean_bond_length_angstrom": {"mean": 1.882, "standard_error": 0.006, "cells": 6}, "formation_energy_ev_per_atom": {"mean": -3.239, "standard_error": 0.004, "cells": 6}, "reuss_lower_bound_on_youngs_modulus_gpa": 102.293, "neighbours": {"Hf": {"O": {"number": 6.188, "median_distance_angstrom": 2.107}}, "O": {"Hf": {"number": 0.735, "median_distance_angstrom": 2.107}, "Si": {"number": 0.765, "median_distance_angstrom": 1.624}, "Ti": {"number": 1.005, "median_distance_angstrom": 1.914}}, "Si": {"O": {"number": 4.013, "median_distance_angstrom": 1.624}}, "Ti": {"O": {"number": 5.273, "median_distance_angstrom": 1.914}}}, "spectrum": {"note": "Near and below the gap it includes the defect states that so fast a quench leaves.", "photon_energy_ev": [3.4, 3.9, 4.4, 4.9, 5.4, 5.9, 6.4, 6.9, 7.4], "epsilon_2": [0.0, 0.0, 0.024, 0.45, 1.716, 2.823, 3.075, 3.017, 3.061]}, "notes_on_the_results": {"remarks": ["Cell 3 gave no elastic constants. They came out unstable, which this method's noise can cause.", "HSE06's highest filled and lowest empty levels at Γ, which may be a defect's, lie 4.09, 4.31, 4.33, 4.15 eV apart in the cells. It puts the six levels on each side of the gap 1.25 eV further apart, on average, than r²SCAN does.", "Tauc's line is fitted to the cells' mean r²SCAN spectrum of independent electrons, raised by that much, where α is 30,000 to 200,000 cm⁻¹. α first reaches 10,000 cm⁻¹ at 4.60 eV and 100,000 cm⁻¹ at 5.15 eV.", "The cells' own indices are 1.992, 1.899, 1.952, 1.978, and those cells' mean density is 4.597 g/cm³."]}, "run_times": ["melt and quench on the learned potential PET-MAD-S 1.6 (with VASP's single points, to correct its pressure), 4 runs (96 to 102 atoms): 7,144 to 7,929 s each on 4 vCPUs (AMD EPYC).", "r²SCAN+rVV10 relaxation in VASP, 6 runs (96 to 102 atoms): 396 to 1,461 s each on 16 vCPUs (AMD EPYC, Intel Xeon).", "r²SCAN response to a field in VASP, 4 runs (96 to 102 atoms): 834 to 1,687 s each on 16 vCPUs (AMD EPYC, Intel Xeon).", "r²SCAN+rVV10 force constants in VASP, 4 runs (96 to 102 atoms): 812 to 1,068 s each on 16 vCPUs (AMD EPYC, Intel Xeon).", "r²SCAN+rVV10 elastic constants in VASP, 5 runs (96 to 102 atoms): 1,096 to 5,237 s each on 16 vCPUs (AMD EPYC, Intel Xeon).", "HSE06 levels in VASP, 4 runs (96 to 102 atoms): 163 to 293 s each on 16 vCPUs (AMD EPYC, Intel Xeon).", "r²SCAN optical spectrum in VASP, 4 runs (96 to 102 atoms): 532 to 1,580 s each on 16 vCPUs (AMD EPYC, Intel Xeon).", "melt and quench on the learned potential PET-MAD-S 1.6, 2 runs (102 atoms): 4,267 to 4,796 s each on 4 vCPUs (Intel Xeon).", "r²SCAN+rVV10 elastic constants in VASP, with no result: 1,642 s on 16 vCPUs (AMD EPYC)."]}